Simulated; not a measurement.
{"formula": "InTaO4", "space_group": "P2/c", "property": "an insulator's gap by GW with its levels iterated, and r²SCAN's screening held", "method": {"name": "evGW₀, starting from the crystal as relaxed in r²SCAN", "program": "VASP 6.6.1; our DFT code", "as_run": ["evGW₀, by VASP on top of our DFT code's G₀W₀, on the structure that r²SCAN relaxed in our DFT code, without spin–orbit coupling or phonons. The levels in G are iterated, while the orbitals and the screening stay r²SCAN's."], "by_quantity": ["band gap, least direct gap: evGW₀"], "in_general": "The quasiparticle levels are put back into the Green's function until they reproduce themselves, while the orbitals and the screening stay r²SCAN's. That suits s and p semiconductors, and fails where r²SCAN's bands are poor. Spin–orbit coupling and phonons are left out. On nine simple solids it missed measured gaps, with phonons' effect removed, by 0.1 eV on average and 0.4 at worst. Our DFT code calculates the first step and VASP the further cycles. Our own scripts extrapolate the first step in plane waves and k-points, add the cycles' change, and interpolate onto denser bands."}, "notes": ["evGW₀, by VASP on top of our DFT code's G₀W₀, on the structure that r²SCAN relaxed in our DFT code, without spin–orbit coupling or phonons. The levels in G are iterated, while the orbitals and the screening stay r²SCAN's."], "structure": {"cell": {"a": 4.843, "b": 5.799, "c": 5.168, "beta": 91.31}, "sites": [["In", "2e", 0, 0.1772, 0.25], ["Ta", "2f", 0.5, 0.6733, 0.25], ["O", "4g", 0.2404, 0.1202, 0.5994], ["O", "4g", 0.2856, 0.3969, 0.0633]], "relaxed_in": "r²SCAN", "starting_structure": "a measured one from the Crystallography Open Database"}, "values": {"band_gap_by_evGW₀_in_eV": 5.96, "least_direct_gap_by_evGW₀_in_eV": 6.16}, "notes_on_the_results": {"notes": ["Band gap by evGW₀: 5.96 eV, indirect, from a point near k = (0.33, 0, −0.26) to a point near k = (0.13, 0, 0.45). The least direct gap is 6.16 eV, at a point near k = (0.09, 0, 0.4). Here k is in the reciprocal axes of the conventional cell.", "Between the two edge states r²SCAN gives a gap of 4.26 eV, one step of GW from it gives 5.71 and evGW₀ gives 5.96.", "One step keeps only the share Z of the correction, 0.77 at the top and 0.82 at the bottom, and iterating the levels restores part of the rest.", "Convergence: the first step is our DFT code's, extrapolated in its k-mesh and basis, with a remainder that is fitted to higher cutoffs in small cells. What the cycles add to it is VASP's, on 16 k-points with the screening cut off at 100 eV. The numerical error is about ±0.10 eV, its largest part from the first step's extrapolations.", "Spin–orbit coupling changes r²SCAN's gap by under 0.02 eV, which isn't included."], "on_the_method": {"caveats": ["The numerical error is about ±0.10 eV, its largest part from the first step's extrapolations."], "uncertainty_of_the_calculation": {"band gap": "0.1 eV"}}}, "run_times": {"this_calculation": ["Our DFT code, G₀W₀@r²SCAN quasiparticle energies with their ground state, 5 runs (12 atoms): from 18 s (4 k-points, 379 bands, 100 eV screening cutoff) to 5.7 min (4 k-points, 770 bands, 165 eV screening cutoff) on 4 vCPUs, summing to 19 min.", "Our DFT code, G₀W₀@r²SCAN quasiparticle energies with their ground state (12 atoms, 4 k-points, 1,453 bands, 260 eV screening cutoff): 3.6 min on 16 vCPUs (AMD EPYC).", "Our DFT code, r²SCAN single point with band energies, 2 runs (12 atoms, 72 k-points): 5 s (bands at 9 k-points) and 11 s (bands at 5 k-points) on 4 vCPUs (Intel Xeon).", "Our DFT code, r²SCAN+SOC single point with band energies (12 atoms, 72 k-points, with a search for the band edges over many further k-points): 1.9 min on 16 vCPUs (AMD EPYC)."]}}